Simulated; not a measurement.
{"formula": "C5H9Cl5MoNO2", "space_group": "P2_1", "property": "electric field gradients and quadrupole couplings", "method": {"name": "r²SCAN+rVV10", "program": "dft", "known_error": "In our tests on 74 crystals, none a known magnet or with a U, 83 quadrupole couplings lay typically 10% from the measured ones, but small ones can be far off, and in four salts with nearly degenerate d orbitals Fe's Mössbauer splittings were mostly 1.6 to 3 times too large."}, "notes": ["The gradients are for atoms at rest. Vzz is the tensor's principal value of largest size. A coupling is the size of eQVzz/h, for the isotope's tabulated quadrupole moment Q (Stone, IAEA, INDC(NDS)-0833, 2021). A site's number counts its element's sites in the structure's order.", "The gradients are those of the magnetic state, whose order, uneven filling of the orbitals or slight distortion can give a site a gradient or an asymmetry that the structure's symmetry forbids. Where it makes a site's atoms differ, the largest is given. An NQR line leaves out the hyperfine field of that order, which would split it.", "Our tests had no ²H, and no ¹⁴N in a molecule. Where water or a CH₃, NH₃ or NH₄ group turns, a measured coupling is an average, and can be far smaller.", "The remaining notes are on the crystal's structure and ground state.", "Without a U, the gap in r²SCAN+rVV10 of a compound with moments on an open d shell can be several times too narrow.", "r²SCAN+rVV10 can choose the wrong magnetic order, or give one to a crystal that really has none."], "caution": "Some of these results are doubtful; see the notes after them.", "values": {"sites": {"N": {"Vzz_1e21_V_per_m2": 2.18, "asymmetry": 0.58, "isotope": "14N", "quadrupole_coupling_size_MHz": 1.08, "highest_NQR_line_MHz": 0.962}, "H1": {"Vzz_1e21_V_per_m2": 2.79, "asymmetry": 0.02, "isotope": "2H", "quadrupole_coupling_size_MHz": 0.192, "highest_NQR_line_MHz": 0.145}, "H2": {"Vzz_1e21_V_per_m2": 2.67, "asymmetry": 0.07, "isotope": "2H", "quadrupole_coupling_size_MHz": 0.185, "highest_NQR_line_MHz": 0.142}, "H3": {"Vzz_1e21_V_per_m2": 2.71, "asymmetry": 0.01, "isotope": "2H", "quadrupole_coupling_size_MHz": 0.187, "highest_NQR_line_MHz": 0.141}, "H4": {"Vzz_1e21_V_per_m2": 2.92, "asymmetry": 0.02, "isotope": "2H", "quadrupole_coupling_size_MHz": 0.202, "highest_NQR_line_MHz": 0.152}, "H5": {"Vzz_1e21_V_per_m2": 2.7, "asymmetry": 0.07, "isotope": "2H", "quadrupole_coupling_size_MHz": 0.187, "highest_NQR_line_MHz": 0.144}, "H6": {"Vzz_1e21_V_per_m2": 2.92, "asymmetry": 0.01, "isotope": "2H", "quadrupole_coupling_size_MHz": 0.202, "highest_NQR_line_MHz": 0.152}, "H7": {"Vzz_1e21_V_per_m2": 2.71, "asymmetry": 0.04, "isotope": "2H", "quadrupole_coupling_size_MHz": 0.187, "highest_NQR_line_MHz": 0.142}, "H8": {"Vzz_1e21_V_per_m2": 2.69, "asymmetry": 0.03, "isotope": "2H", "quadrupole_coupling_size_MHz": 0.186, "highest_NQR_line_MHz": 0.141}, "H9": {"Vzz_1e21_V_per_m2": 2.59, "asymmetry": 0.07, "isotope": "2H", "quadrupole_coupling_size_MHz": 0.179, "highest_NQR_line_MHz": 0.137}, "Mo": {"Vzz_1e21_V_per_m2": 17.2, "asymmetry": 0.12, "isotope": "95Mo", "quadrupole_coupling_size_MHz": 9.17, "highest_NQR_line_MHz": 2.74}, "C1": {"Vzz_1e21_V_per_m2": 4.7, "asymmetry": 0.19}, "C2": {"Vzz_1e21_V_per_m2": 1.17, "asymmetry": 0.81}, "C3": {"Vzz_1e21_V_per_m2": 2.01, "asymmetry": 0.43}, "C4": {"Vzz_1e21_V_per_m2": -4.0, "asymmetry": 0.76}, "C5": {"Vzz_1e21_V_per_m2": 3.58, "asymmetry": 0.48}, "O1": {"Vzz_1e21_V_per_m2": -14.2, "asymmetry": 0.33, "isotope": "17O", "quadrupole_coupling_size_MHz": 8.77, "highest_NQR_line_MHz": 2.58}, "O2": {"Vzz_1e21_V_per_m2": -2.7, "asymmetry": 0.18, "isotope": "17O", "quadrupole_coupling_size_MHz": 1.67, "highest_NQR_line_MHz": 0.498}, "Cl1": {"Vzz_1e21_V_per_m2": 12.9, "asymmetry": 0.12, "Vzz_axis": "towards a neighbouring Mo", "isotope": "35Cl", "quadrupole_coupling_size_MHz": 25.5, "highest_NQR_line_MHz": 12.8}, "Cl2": {"Vzz_1e21_V_per_m2": 14.0, "asymmetry": 0.27, "Vzz_axis": "towards a neighbouring Mo", "isotope": "35Cl", "quadrupole_coupling_size_MHz": 27.6, "highest_NQR_line_MHz": 14.0}, "Cl3": {"Vzz_1e21_V_per_m2": 13.4, "asymmetry": 0.25, "Vzz_axis": "towards a neighbouring Mo", "isotope": "35Cl", "quadrupole_coupling_size_MHz": 26.5, "highest_NQR_line_MHz": 13.4}, "Cl4": {"Vzz_1e21_V_per_m2": 31.1, "asymmetry": 0.31, "Vzz_axis": "towards a neighbouring C", "isotope": "35Cl", "quadrupole_coupling_size_MHz": 61.5, "highest_NQR_line_MHz": 31.2}, "Cl5": {"Vzz_1e21_V_per_m2": 13.1, "asymmetry": 0.35, "Vzz_axis": "towards a neighbouring Mo", "isotope": "35Cl", "quadrupole_coupling_size_MHz": 25.9, "highest_NQR_line_MHz": 13.2}}}, "structure": {"cell": {"a": 7.994, "b": 6.532, "c": 11.443, "beta": 96.25}, "sites": [["N", "2a", 0.1427, 0.0051, 0.2106], ["H", "2a", 0.0391, 0.8751, 0.6475], ["H", "2a", 0.049, 0.298, 0.1606], ["H", "2a", 0.0664, 0.6129, 0.6161], ["H", "2a", 0.0853, 0.8644, 0.1987], ["H", "2a", 0.1085, 0.6071, 0.8304], ["H", "2a", 0.2146, 0.0245, 0.142], ["H", "2a", 0.2176, 0.1918, 0.4831], ["H", "2a", 0.2667, 0.3353, 0.3604], ["H", "2a", 0.3849, 0.0113, 0.3103], ["Mo", "2a", 0.3825, 0.0802, 0.8563], ["C", "2a", 0.009, 0.1696, 0.2114], ["C", "2a", 0.01, 0.222, 0.3407], ["C", "2a", 0.1955, 0.2045, 0.3878], ["C", "2a", 0.2162, 0.8246, 0.3968], ["C", "2a", 0.2529, 0.011, 0.3262], ["O", "2a", 0.0949, 0.7187, 0.3805], ["O", "2a", 0.3223, 0.8577, 0.7979], ["Cl", "2a", 0.1294, 0.1899, 0.9296], ["Cl", "2a", 0.3239, 0.3108, 0.7009], ["Cl", "2a", 0.3311, 0.5714, 0.1784], ["Cl", "2a", 0.3705, 0.7875, 0.5178], ["Cl", "2a", 0.478, 1.0057, 0.0559]], "relaxed_in": "r²SCAN+rVV10", "starting_structure": "a measured one from the Crystallography Open Database"}, "ground_state": {"method": "r²SCAN+rVV10", "program": "dft", "energy_above_hull_meV_per_atom": 144, "magnetic_order": "ferromagnetic", "kind_of_order_is_decided_in_this_method": false}, "notes_on_the_results": {"notes": ["By Löwdin's projections, Cl2's p orbital along the axis of Vzz holds 1.65 electrons, and the two across it 1.89 each on average; Cl3's p orbital along the axis of Vzz holds 1.67 electrons, and the two across it 1.90 each on average; Cl4's p orbital along the axis of Vzz holds 1.32 electrons, and the two across it 1.91 each on average. These counts move charge from anions to cations, so they compare only between sites with like neighbours, and to about 0.03 electron. In our tests such counts followed large changes of a gradient, but not always those of about 10%.", "Where the asymmetry is near 1, Vzz's sign and axis say little.", "The remaining notes are on the crystal's structure and ground state.", "The magnetic order is undecided, since the lowest states are too close to rank with confidence."]}, "run_times": {"this_property": ["r²SCAN+rVV10 single point with electric field gradients (46 atoms, 72 k-points, spin-polarised): 76 s on 16 vCPUs (AMD EPYC).", "r²SCAN+rVV10 single point (46 atoms, 72 k-points, spin-polarised): 1.8 min on 16 vCPUs (AMD EPYC).", "Together these used 49 vCPU-minutes."]}}